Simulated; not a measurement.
{"formula": "HgNO3", "space_group": "P2_1", "property": "electric field gradients and quadrupole couplings", "method": {"name": "r²SCAN+rVV10", "program": "dft", "known_error": "These runs use's own PAW data, which differ from the ground state's."}, "notes": ["The gradients are for atoms at rest. Vzz is the tensor's principal value of largest size. A coupling is the size of eQVzz/h, for the isotope's tabulated quadrupole moment Q (Stone, IAEA, INDC(NDS)-0833, 2021). A site's number counts its element's sites in the structure's order.", "Spin–orbit coupling is left out, which can move the gradients at and beside Hg. In our tests it moved some heavy elements' by next to nothing, and Bi's in Bi₂Se₃ by over half.", "The remaining notes are on the crystal's structure and ground state.", "In a crystal of molecules, the gap in r²SCAN+rVV10 was typically 35 to 45% narrower than by G₀W₀ in our tests."], "caution": "Some of these results are doubtful; see the notes after them.", "structure": {"cell": {"a": 6.235, "b": 8.218, "c": 11.433, "beta": 93.64}, "sites": [["Hg", "2a", 0.1439, 0, 0.4077], ["Hg", "2a", 0.2314, 0.4955, 0.6911], ["Hg", "2a", 0.2984, 0.0412, 0.8246], ["Hg", "2a", 0.3258, 0.6533, 0.1399], ["N", "2a", 0.0104, 0.3713, 0.9449], ["N", "2a", 0.0498, 0.3795, 0.3254], ["N", "2a", 0.4108, 0.1255, 0.164], ["N", "2a", 0.4945, 0.1416, 0.5612], ["O", "2a", 0.0023, 0.7733, 0.1448], ["O", "2a", 0.033, 0.4677, 0.2314], ["O", "2a", 0.1161, 0.8514, 0.6231], ["O", "2a", 0.1385, 0.8647, 0.9886], ["O", "2a", 0.1649, 0.4629, 0.9563], ["O", "2a", 0.2277, 0.326, 0.3571], ["O", "2a", 0.232, 0.153, 0.1193], ["O", "2a", 0.3254, 0.6867, 0.4017], ["O", "2a", 0.3254, 0.1923, 0.6001], ["O", "2a", 0.4295, 0.7122, 0.8463], ["O", "2a", 0.4371, 0.9923, 0.2283], ["O", "2a", 0.4807, 0.0332, 0.479]], "relaxed_in": "r²SCAN+rVV10", "starting_structure": "a measured one from the Crystallography Open Database"}, "values": {"sites": {"Hg1": {"Vzz_1e21_V_per_m2": -46.1, "asymmetry": 0.12, "Vzz_axis": "towards a neighbouring O", "isotope": "201Hg", "quadrupole_coupling_size_MHz": 431, "highest_NQR_line_MHz": 216}, "Hg2": {"Vzz_1e21_V_per_m2": -49.0, "asymmetry": 0.12, "Vzz_axis": "towards a neighbouring O", "isotope": "201Hg", "quadrupole_coupling_size_MHz": 459, "highest_NQR_line_MHz": 230}, "Hg3": {"Vzz_1e21_V_per_m2": -48.1, "asymmetry": 0.15, "Vzz_axis": "towards a neighbouring O", "isotope": "201Hg", "quadrupole_coupling_size_MHz": 450, "highest_NQR_line_MHz": 226}, "Hg4": {"Vzz_1e21_V_per_m2": -44.3, "asymmetry": 0.1, "Vzz_axis": "towards a neighbouring O", "isotope": "201Hg", "quadrupole_coupling_size_MHz": 415, "highest_NQR_line_MHz": 208}, "N1": {"Vzz_1e21_V_per_m2": 0.92, "asymmetry": 0.16, "isotope": "14N", "quadrupole_coupling_size_MHz": 0.456, "highest_NQR_line_MHz": 0.36}, "N2": {"Vzz_1e21_V_per_m2": 1.08, "asymmetry": 0.18, "isotope": "14N", "quadrupole_coupling_size_MHz": 0.535, "highest_NQR_line_MHz": 0.426}, "N3": {"Vzz_1e21_V_per_m2": 1.19, "asymmetry": 0.28, "isotope": "14N", "quadrupole_coupling_size_MHz": 0.589, "highest_NQR_line_MHz": 0.483}, "N4": {"Vzz_1e21_V_per_m2": 0.98, "asymmetry": 0.29, "isotope": "14N", "quadrupole_coupling_size_MHz": 0.483, "highest_NQR_line_MHz": 0.397}, "O1": {"Vzz_1e21_V_per_m2": 21.1, "asymmetry": 0.26, "isotope": "17O", "quadrupole_coupling_size_MHz": 13.1, "highest_NQR_line_MHz": 3.88}, "O2": {"Vzz_1e21_V_per_m2": 21.1, "asymmetry": 0.22, "isotope": "17O", "quadrupole_coupling_size_MHz": 13.1, "highest_NQR_line_MHz": 3.88}, "O3": {"Vzz_1e21_V_per_m2": 20.5, "asymmetry": 0.98, "isotope": "17O", "quadrupole_coupling_size_MHz": 12.7, "highest_NQR_line_MHz": 3.36}, "O4": {"Vzz_1e21_V_per_m2": 20.3, "asymmetry": 0.81, "isotope": "17O", "quadrupole_coupling_size_MHz": 12.5, "highest_NQR_line_MHz": 3.42}, "O5": {"Vzz_1e21_V_per_m2": 19.7, "asymmetry": 1.0, "isotope": "17O", "quadrupole_coupling_size_MHz": 12.2, "highest_NQR_line_MHz": 3.23}, "O6": {"Vzz_1e21_V_per_m2": -20.7, "asymmetry": 0.91, "isotope": "17O", "quadrupole_coupling_size_MHz": 12.8, "highest_NQR_line_MHz": 3.45}, "O7": {"Vzz_1e21_V_per_m2": -21.0, "asymmetry": 0.86, "isotope": "17O", "quadrupole_coupling_size_MHz": 13.0, "highest_NQR_line_MHz": 3.52}, "O8": {"Vzz_1e21_V_per_m2": -20.7, "asymmetry": 0.95, "isotope": "17O", "quadrupole_coupling_size_MHz": 12.8, "highest_NQR_line_MHz": 3.42}, "O9": {"Vzz_1e21_V_per_m2": 20.2, "asymmetry": 0.93, "isotope": "17O", "quadrupole_coupling_size_MHz": 12.5, "highest_NQR_line_MHz": 3.35}, "O10": {"Vzz_1e21_V_per_m2": 20.1, "asymmetry": 0.94, "isotope": "17O", "quadrupole_coupling_size_MHz": 12.4, "highest_NQR_line_MHz": 3.32}, "O11": {"Vzz_1e21_V_per_m2": 21.4, "asymmetry": 0.14, "isotope": "17O", "quadrupole_coupling_size_MHz": 13.2, "highest_NQR_line_MHz": 3.95}, "O12": {"Vzz_1e21_V_per_m2": 21.2, "asymmetry": 0.25, "isotope": "17O", "quadrupole_coupling_size_MHz": 13.1, "highest_NQR_line_MHz": 3.89}}}, "ground_state": {"method": "r²SCAN+rVV10", "program": "dft", "energy_above_hull_meV_per_atom": 25, "magnetic_order": "none"}, "notes_on_the_results": {"notes": ["We haven't compared a gradient at Hg1, Hg2, Hg3 and Hg4 with measurement, so the known error doesn't cover it.", "Where the asymmetry is near 1, Vzz's sign and axis say little."]}, "run_times": {"this_property": ["r²SCAN+rVV10 single point with electric field gradients (40 atoms, 72 k-points): 4.7 min on 4 vCPUs (Intel Xeon)."]}}